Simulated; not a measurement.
{"formula": "Ca2MnH6", "space_group": "Fm-3m", "property": "phonon spectrum", "method": {"name": "harmonic phonons by finite displacements in r²SCAN", "program": "The DFT code for the forces and phonopy 4.13 for the interpolation, with our own scripts for the force constants and sums", "known_error": "Our tests against measurement had no spectrum whose electrons changed their state."}, "notes": ["The remaining notes are on the crystal's structure and ground state.", "r²SCAN can choose the wrong magnetic order, or give one to a crystal that really has none."], "caution": "Some of these results are doubtful; see the notes after them.", "structure": {"cell": {"a": 7.077}, "sites": [["Ca", "8c", 0.25, 0.25, 0.25], ["Mn", "4a", 0, 0, 0], ["H", "24e", 0.2331, 0, 0]], "relaxed_in": "r²SCAN", "starting_structure": "a calculated one, made by putting other elements into a structure from the Materials Project or the Crystallography Open Database and relaxing it with the learned potential PET-OMat"}, "values": {"has_imaginary_modes": null, "highest_frequency_cm-1": null, "mean_frequency_cm-1": null, "zero_point_energy_meV_per_atom": null, "vibrational_entropy_J_per_K_mol_atoms": null, "isochoric_heat_capacity_J_per_K_mol_atoms": null}, "ground_state": {"method": "r²SCAN", "program": "dft", "energy_above_hull_meV_per_atom": 0, "magnetic_order": "antiferromagnetic"}, "notes_on_the_results": {"notes": ["The spectrum isn't settled, since shifts of the atoms by about 0.003 Å changed the energy or the moments by more than harmonic forces allow.", "So the following numbers, which the forces give all the same, don't count as values. They may be far off, and show neither that the crystal is stable nor that it would distort. They were found by frozen waves at 4 distinct wavevectors, interpolated by phonopy from a superlattice that is at least 9 Å across. Its magnetic state has less symmetry than its space group, as has any distortion that comes with it, which can split modes, and where it makes two kinds of one named point, the softer is listed. The lowest mode is 3989i cm⁻¹ at L.", "At Γ the optical modes are at 3548i (×2), 193, 208, 210 (×2), 213 (×2), 459, 656 (×2), 780 (×2), 785, 826, 848 (×2), 858, 1568, 1571 (×2), 1595, 1617 and 1674 cm⁻¹. That is without the field of a longitudinal wave, which raises no mode above the highest. The whole spectrum's top is 1975 cm⁻¹.", "On the zone's boundary, where a wave doubles the cell, the lowest mode at each point is 3989i cm⁻¹ at L and 3586i cm⁻¹ at X.", "With every imaginary mode, which is 18.9% of all, taken as a real one of the same size, the sums over the zone give a mean frequency of 998 cm⁻¹, a zero-point energy of 185.6 meV per atom, and at 298 K an entropy of 11.2 and a heat capacity of 10.6 J/(K·mol of atoms).", "The remaining notes are on the crystal's structure and ground state.", "In its magnetic order, a distortion strains the crystal by up to 2.1% and shifts atoms by up to 0.04 Å, which is averaged out in the structure that is given.", "Without a U, the gap in r²SCAN of a compound with moments on an open d shell can be several times too narrow."]}, "run_times": {"this_property": ["r²SCAN single point, 26 runs (spin-polarised): from 10 s (18 atoms, 288 k-points) to 4.1 min (36 atoms, 144 k-points) on 16 vCPUs, summing to 35 min.", "PBEsol+U single point, 5 runs (18 atoms, spin-polarised): from 4 s (36 k-points, light settings) to 7 s (216 k-points) on 4 vCPUs (AMD EPYC), summing to 29 s.", "PBEsol+U search for the lowest filling of the orbitals, 2 runs (18 atoms, 18 k-points, spin-polarised, light settings): 3 to 4 s each on 4 vCPUs (AMD EPYC).", "PBEsol+U relaxation (18 atoms, 64 k-points, spin-polarised, 6 steps): 22 s on 4 vCPUs (Intel Xeon).", "PBEsol+U single point with band energies (18 atoms, 216 k-points, bands at 58 k-points, spin-polarised): 7 s on 16 vCPUs (AMD EPYC).", "PBEsol+U single point with band energies (18 atoms, 216 k-points, bands at 12 k-points, spin-polarised): 10 s on 4 vCPUs (AMD EPYC).", "PBEsol+U DFPT permittivity and Born charges with their ground state (18 atoms, 96 k-points, further k-points of its own for the field's response, spin-polarised): 25 s on 16 vCPUs (Intel Xeon).", "phonopy, phonon spectrum and thermal properties from given force constants (9 atoms): 3 s on 4 vCPUs (Intel Xeon).", "Together these used 9.6 vCPU-hours."]}}